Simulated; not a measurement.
{"formula": "AgBiCuO4", "space_group": "Imma", "property": "Bader charges", "method": {"name": "r²SCAN+U (U = 3 eV on Cu), with Bader's analysis of the density", "program": "our DFT code", "known_error": "In our tests on over 100 crystals, our DFT code's and VASP's mean charges of an element differed by 0.01 e in the median, and by about 0.3 e at most, in perchlorates, where our DFT code's match a calculation with all the electrons."}, "notes": ["A Bader charge is not an oxidation state: in a salt it's usually smaller, and in an alloy it also counts how the atoms share the space.", "Our own script averages the atoms' charges, and gives any maximum of the density on a bond between two like atoms of a non-metal or metalloid to those atoms.", "Electrons between the atoms, as in an electride, count as an atom's unless the density has a maximum there.", "The values leave out spin–orbit coupling.", "The remaining notes are on the crystal's structure and ground state.", "r²SCAN+U can choose the wrong magnetic order, or give one to a crystal that really has none."], "caution": "The crystal's structure or ground state is in some doubt; see the notes after the results.", "values": {"mean_charges_e": {"Ag": 0.7, "Bi": 2.48, "Cu": 1.19, "O": -1.09}, "mean_basin_volumes_Å3": {"Ag": 18.9, "Bi": 13.4, "Cu": 10.6, "O": 13.2}}, "structure": {"cell": {"a": 5.777, "b": 6.542, "c": 10.123}, "sites": [["Ag", "4e", 0, 0.25, 0.6824], ["Bi", "4a", 0, 0, 0], ["Cu", "4c", 0.25, 0.25, 0.25], ["O", "8h", 0, 0.051, 0.2095], ["O", "8i", 0.2395, 0.25, 0.9887]], "relaxed_in": "r²SCAN+U (U = 3 eV on Cu)", "starting_structure": "a calculated one from the Alexandria database"}, "ground_state": {"method": "r²SCAN+U", "program": "our DFT code", "energy_above_hull_meV_per_atom": 61, "magnetic_order": "ferromagnetic", "kind_of_order_is_decided_in_this_method": false}, "notes_on_the_results": {"notes": ["The remaining notes are on the crystal's structure and ground state.", "The magnetic order is undecided, since the lowest states are too close to rank with confidence.", "The crystal comes out as a metal with its U, which suits insulators: a U favours moments, and an order of charges or orbitals that would open a gap can be missed."]}, "run_times": {"this_property": ["Our DFT code, r²SCAN+U single point with Bader charges (14 atoms, 480 k-points, spin-polarised): 41 s on 16 vCPUs (AMD EPYC)."]}}